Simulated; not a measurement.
{"formula": "Ba3RuO6", "space_group": "P2_1/c", "property": "band gap and magnetic moments under pressure", "method": {"name": "r²SCAN, from cells of slightly less and more volume with the shape and atoms relaxed, at 0 K", "program": "dft", "known_error": "In our tests of r²SCAN on nine mostly stiff crystals without moments, the gap's dE/d ln V was on average 1.0 eV from the measured one and its dE/dP 7 meV per GPa, though a soft crystal's error per GPa can be many times that, and those tests say nothing of a magnet's slopes."}, "notes": ["The remaining notes are on the crystal's structure and ground state.", "r²SCAN can choose the wrong magnetic order, or give one to a crystal that really has none."], "caution": "Some of these results are doubtful; see the notes after them.", "values": {"gap_slope_with_pressure_meV_per_GPa": -5.9, "gap_slope_with_log_volume_eV": 0.57, "least_direct_gap_slope_with_log_volume_eV": 0.5, "log_moment_slope_with_log_volume": 0.17, "hydrostatic_bulk_modulus_GPa": 95.5}, "structure": {"cell": {"a": 6.272, "b": 6.115, "c": 10.46, "beta": 123.67}, "sites": [["Ba", "2a", 0, 0, 0], ["Ba", "4e", 0.2732, 0.0251, 0.7568], ["Ru", "2d", 0.5, 0, 0.5], ["O", "4e", 0.2069, 0.0136, 0.294], ["O", "4e", 0.324, 0.7034, 0.0553], ["O", "4e", 0.3666, 0.2403, 0.553]], "relaxed_in": "r²SCAN", "starting_structure": "a calculated one from the Alexandria database"}, "ground_state": {"method": "r²SCAN", "program": "dft", "energy_above_hull_meV_per_atom": 57, "band_gap_eV": 0.14, "magnetic_order": "antiferromagnetic"}, "notes_on_the_results": {"notes": ["With 1% less and more volume (steps of 0.01 in ln V), and the shape and atoms relaxed, in the same magnetic order, the pressure changes by +0.97 and −0.94 GPa, which is a bulk modulus of 95.5 GPa. Each 1% of volume changes a by 0.08%, b by 0.56% and c by 0.35%, and the angles too.", "The r²SCAN gap changes by −5 meV when squeezed and by +6 meV when stretched, so dE/d ln V is 0.57 eV and dE/dP is −5.9 meV per GPa.", "The least direct gap changes by −5 meV when squeezed and by +5 meV when stretched, so its dE/d ln V is 0.50 eV and its dE/dP is −5.2 meV per GPa.", "The integral of the spin density's size, which is 0.21 μB per atom, changes by −0.16% when squeezed and by +0.17% when stretched, so d ln m/d ln V is 0.17.", "A slope of under 1 eV in the volume is within the method's error, so even its sign is unsure.", "The remaining notes are on the crystal's structure and ground state.", "Without a U, the gap in r²SCAN of a compound with moments on an open d shell can be several times too narrow.", "The ground state leaves out spin–orbit coupling, which is strong on Ru, and can change or remove the moments, and with them the order and any gap."]}, "run_times": {"this_property": ["r²SCAN relaxation in a fixed cell, 9 runs (40 atoms, 54 k-points, spin-polarised): from 40 s (2 steps) to 1.7 min (6 steps) on 16 vCPUs (AMD EPYC), summing to 11 min.", "r²SCAN single point with band energies, 3 runs (40 atoms, 54 k-points, bands at 92 k-points, spin-polarised): 77 to 89 s each on 16 vCPUs (AMD EPYC), summing to 4.1 min.", "Together these used 4.1 vCPU-hours."]}}